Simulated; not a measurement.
{"formula": "Fr2AgInF6", "space_group": "Fm-3m", "property": "band gap under pressure", "method": {"name": "r²SCAN, from cells of slightly less and more volume with the shape and atoms relaxed, at 0 K", "program": "dft", "known_error": "In our tests of r²SCAN on nine mostly stiff crystals without moments, the gap's dE/d ln V was on average 1.0 eV from the measured one and its dE/dP 7 meV per GPa, though a soft crystal's error per GPa can be many times that."}, "notes": ["The slopes leave out spin–orbit coupling, which can change them.", "The remaining notes are on the crystal's structure and ground state.", "Nearly all the compounds of Fr from which the hull is built are copies of like elements' compounds, so a missing competing phase is likelier than usual.", "r²SCAN puts Cu's and Ag's filled d levels too high, so such a compound's gap is typically 1 to 2 eV too narrow, and can close."], "values": {"gap_slope_with_pressure_meV_per_GPa": -45.7, "gap_slope_with_log_volume_eV": 2.15, "least_direct_gap_slope_with_log_volume_eV": 2.14, "hydrostatic_bulk_modulus_GPa": 47.0}, "structure": {"cell": {"a": 9.139}, "sites": [["Fr", "8c", 0.25, 0.25, 0.25], ["Ag", "4a", 0, 0, 0], ["In", "4b", 0.5, 0.5, 0.5], ["F", "24e", 0.2711, 0, 0]], "relaxed_in": "r²SCAN", "starting_structure": "a guess, made by putting other elements into another crystal's structure, with its cell estimated from like compounds, by learned potentials and a fit to DFT's volumes"}, "ground_state": {"method": "r²SCAN", "program": "dft", "energy_above_hull_meV_per_atom": 0, "band_gap_eV": 2.73, "band_gap_with_spin_orbit_eV": 2.68, "magnetic_order": "none"}, "notes_on_the_results": {"notes": ["With 2% less and more volume (steps of 0.02 in ln V), and the shape and atoms relaxed, the pressure changes by +1.00 and −0.88 GPa, which is a bulk modulus of 47.0 GPa.", "The r²SCAN gap changes by −42 meV when squeezed and by +44 meV when stretched, so dE/d ln V is 2.15 eV and dE/dP is −45.7 meV per GPa.", "The gap stays direct, so the least direct gap has nearly the same slope."]}, "run_times": {"this_property": ["r²SCAN relaxation in a fixed cell, 3 runs (10 atoms, 6×6×6 k-mesh): from 19 s (1 step) to 36 s (3 steps) on 4 vCPUs (Intel Xeon), summing to 90 s.", "r²SCAN single point with band energies, 3 runs (10 atoms, 4×4×4 k-mesh, bands at 22 k-points): 12 to 13 s each on 4 vCPUs (Intel Xeon), summing to 37 s.", "Together these used 8.5 vCPU-minutes."]}}